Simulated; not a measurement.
{"formula": "Pb2SmAl3O8", "space_group": "Pn-3m", "property": "point defect", "of": {"defect": "Zr on Sm's site"}, "method": {"name": "DD-RSH-CAM supercell at one k-point, with the atoms held where r²SCAN left them after a search in PBEsol, and corrected for its size", "program": "VASP 6.6.1, with our DFT code for the band gap and the permittivities, and pydefect 0.10.1 for the correction", "known_error": "Seventeen donors' levels were 0.19 eV from measured ones on average, but the six deeper than 0.1 eV were 0.4 off and the worst 1.7."}, "notes": ["Charges from +1 to −1 were calculated, in a supercell of 56 atoms whose images lie 9.5 Å apart. There, at one mean-value k-point, away from Γ, VASP relaxed twelve defect structures with PBEsol, and then, with r²SCAN, the best at each charge that the defect held. A relaxation stops, often at its first step in the second functional, once it is predicted to gain under 4 meV more in the first or 8 meV in the second, and that gain is counted. One that runs out of steps may have up to 50 meV left. The size correction (after Kumagai and Oba) uses a static permittivity of 14.6.", "Where Zr has a partly filled d or f shell, its levels are less sure, since its structures and spins come from semilocal functionals, and a hybrid too can misplace such a shell.", "Each charge's spin was chosen at a k-point that splits degenerate levels, and in PBEsol unless another came close there, so a higher one may be the true one. Only the nearest neighbours are listed, so longer bonds may be left out.", "The remaining notes are on the crystal's structure and ground state.", "Sm is calculated as trivalent, with its 4f electrons held in the core, so their moment and levels are left out. Its PAW file is pslibrary's, regenerated with an added f projector that was set by agreement with VASP.", "Sm's empty 4f level may really lie below the conduction band, and narrow the gap.", "The gap in r²SCAN is usually too narrow, unless a real 4f level lies inside it.", "With spin–orbit coupling a gap in r²SCAN is usually too narrow, so it needn't be nearer the real one than the gap without.", "The ground state's values with spin–orbit coupling are our DFT code's without it, plus the changes that VASP finds in r²SCAN, since our DFT code can't add it with our PAW files that hold 4f electrons in the core."], "caution": "Some of these results are doubtful; see the notes after them.", "structure": {"origin_choice": 2, "cell": {"a": 9.506}, "sites": [["Pb", "8e", 0.3832, 0.3832, 0.3832], ["Sm", "4b", 0, 0, 0], ["Al", "12f", 0.5, 0.25, 0.75], ["O", "8e", 0.1404, 0.1404, 0.1404], ["O", "24k", 0.0928, 0.0928, 0.7642]], "relaxed_in": "r²SCAN", "starting_structure": "a measured one from the Crystallography Open Database"}, "values": {"host_band_gap_eV": 5.26, "stable_charges": [1, 0, -1], "further_charges_may_be_stable": true, "transition_levels": [{"charges": "+1/0", "above_valence_band_eV": 4.7, "below_conduction_band_eV": 0.55}, {"charges": "0/-1", "above_valence_band_eV": 4.8, "below_conduction_band_eV": 0.46}]}, "ground_state": {"method": "r²SCAN", "program": "our DFT code", "energy_above_hull_meV_per_atom": 18, "magnetic_order_without_4f_moments": "none"}, "notes_on_the_results": {"notes": ["The perfect crystal gains by a distortion that a defect or a carrier set off in another calculation, so it is probably unstable at 0 K, and these numbers are for the undistorted form.", "VASP then ran DD-RSH-CAM on four of the defect's structures and on the perfect cell, with the atoms held. Those are the states that were stable in r²SCAN or might become so, with any other spin that lay lowest in PBEsol but that neither of the two could hold, and the hybrid hasn't tested any other charge. The valence-band top is the perfect cell's highest level, moved by r²SCAN's step from its k-point to the true top, and the gap of 5.3 eV is DD-RSH-CAM's by our DFT code. These values leave out spin–orbit coupling, which narrows the ground state's gap by 0.46 eV. The 4f electrons of Sm are held in the core, so any band edge, level or trapping that they would bring is left out. DD-RSH-CAM's share of exact exchange falls from 100% at short range to 28% at long range, which is the inverse of the crystal's electronic permittivity, and is half way between at 0.4 Å.", "As the Fermi level rises through the gap, the defect's charge goes from +1 to 0, then −1. (+1/0) lies 4.70 eV above the valence-band top and 0.55 eV below the conduction-band bottom. (0/−1) lies 4.80 eV above the valence-band top and 0.46 eV below the conduction-band bottom.", "Counting from the valence-band top, the study from r²SCAN's energies, in HSE06's gap of 4.1 eV, has (+1/0) at 3.46 eV. That puts (+1/0) 0.61 eV below HSE06's conduction-band bottom. That study's energy at a charge of 0 isn't plain r²SCAN's, whose self-interaction tends to spread a carrier. The trapped electron's energy is taken from its orbital, as calculated in the same structure without that carrier.", "At a charge of +1, it has 7 O at 2.05 to 2.38 Å, where Sm had 8 O at 2.31 to 2.57 Å (of which 1 O is now 3.82 Å away), and lies 0.3 Å off the site, and one O atom has moved 1.0 Å away from the defect's site. At a charge of 0, with one unpaired electron and 62% of the atoms' spin on one Pb, it has 7 O at 2.03 to 2.45 Å, where Sm had 8 O at 2.31 to 2.57 Å (of which 1 O is now 3.84 Å away), and lies 0.3 Å off the site, and one O atom has moved 0.9 Å away from the defect's site. At a charge of −1, it has 7 O at 1.99 to 2.41 Å, where Sm had 8 O at 2.31 to 2.57 Å (of which 1 O is now 3.84 Å away), and lies 0.3 Å off the site, and one O atom has moved 0.9 Å away from the defect's site.", "With self-interaction taken out, the study in r²SCAN traps an electron 0.61 eV from the conduction-band bottom, at a charge of 0. Methods can differ by half an eV or more on such a carrier, even on one structure.", "No starting structure put a second electron into the first one's distortion, so a state with two may lie lower than any here, which would deepen its level or add one.", "The charge 0 is stable by only 0.05 eV, which is within this method's error, so it may not be stable at all. In the study in r²SCAN, the last electron at a charge of −1 is bound hardly more deeply, if at all, than one that traps itself in the perfect crystal, which gains perhaps 0.24 eV with its self-interaction avoided. So it may belong or pass to the host, and that charge may not be stable. In our tests on nine oxides of Zn, Cd or main-group metals, DD-RSH-CAM's gap was always wider than the measured one, by 0.7 eV on average. So this gap may be too wide, and levels may lie nearer one edge or both than is given.", "The remaining notes are on the crystal's structure and ground state.", "The ground state's band edges weren't searched for again with spin–orbit coupling, so its gap with that may be too wide."]}, "run_times": {"this_property": ["Our DFT code, r²SCAN DFPT permittivity and Born charges with their ground state (56 atoms, 3×3×3 k-mesh): 2.5 min on 16 vCPUs (AMD EPYC).", "Our DFT code, RPA@r²SCAN dielectric matrix at one q-point with its ground state (56 atoms, 1 k-point, 3,584 empty bands, 100 eV screening cutoff): 3.6 min on 16 vCPUs (Intel Xeon).", "Our DFT code, DD-RSH-CAM single point (56 atoms, 2×2×2 k-mesh): 90 s on 32 vCPUs (AMD EPYC).", "Our DFT code, DD-RSH-CAM's screened stand-in single point with band energies (56 atoms, 2×2×2 k-mesh, bands at 1 k-point): 2.3 min on 32 vCPUs (AMD EPYC).", "Our DFT code, r²SCAN single point (56 atoms, 3×3×3 k-mesh): 30 s on 4 vCPUs (Intel Xeon).", "Our DFT code, HSE06 single point with band energies (56 atoms, 2×2×2 k-mesh, bands at 1 k-point): 3.1 min on 32 vCPUs (Intel Xeon).", "Our DFT code, r²SCAN single point with band energies (56 atoms, 3×3×3 k-mesh, bands at 4 k-points): 13 s on 16 vCPUs (Intel Xeon).", "Our DFT code, r²SCAN DFPT Γ-point phonons, permittivity and Born charges with their ground state (56 atoms, 3×3×3 k-mesh): 25 min on 16 vCPUs (AMD EPYC).", "pydefect, finite-size charge corrections, 21 runs: 1 to 5 s each on 4 vCPUs (AMD EPYC), summing to 51 s.", "Its runs, timed or not, include those on the perfect crystal, and the semilocal search for the defect's structures."]}}